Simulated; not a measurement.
{"formula": "V4CoRu5", "space_group": "P4/mmm", "property": "orbital make-up of the electronic states", "method": {"name": "r²SCAN, with Löwdin's projections of the states", "program": "our DFT code", "known_error": "In our tests on 61 crystals, our DFT code and VASP agreed within 0.05 eV on a centre and 1 point on a share nine times in ten, but another choice of orbitals often changes a share by 10 to 60% of itself, and typically moves a centre by 0.1 eV, or by 0.3 for an early metal's d and 0.7 for a metal's p."}, "notes": ["Our DFT code projects the states on free atoms' orbitals, made orthogonal by Löwdin's method, and our own script averages over energy, so counts and shares are approximate.", "A shell's centre is the mean energy of the middle 80% of its filled states, over all its element's atoms, and its marks are the means around their 10% and 90% points. Its count includes its share of the bonds, so a formally empty shell has one too.", "Energies are from the Fermi level, and states are counted down to −12 eV, or −17 for V 3d. A shell may have gaps between its marks, so its centre is a mean and needn't be a level. Weight in a distant band can pull a mark far out, and the centre too.", "Densities of states are of both spins, and are converged to about 5%, except beside narrow peaks and in dips. Those at the Fermi level are averaged over about 0.1 eV, so beside a steep edge they take in its tail.", "The rest of the states lies in shells that aren't named, such as most elements' outer s, or in no orbital, as between the atoms. Most metals' empty p shells aren't projected on, so their neighbours' counts and shares take in part of that weight.", "The remaining notes are on the crystal's structure and ground state.", "r²SCAN puts the magnetic metals Cr, Fe and Co too low in energy beside many of their compounds, so one that has been made can seem unstable, most of all where that element is among its competing phases.", "r²SCAN can give a metal moments that are too large, or that the real one lacks, and can choose the wrong order."], "caution": "The crystal's structure or ground state is in some doubt; see the notes after the results.", "structure": {"cell": {"a": 2.992, "c": 14.852}, "sites": [["V", "2g", 0, 0, 0.1921], ["V", "2g", 0, 0, 0.3979], ["Co", "1a", 0, 0, 0], ["Ru", "1d", 0.5, 0.5, 0.5], ["Ru", "2h", 0.5, 0.5, 0.1022], ["Ru", "2h", 0.5, 0.5, 0.3005]], "relaxed_in": "r²SCAN", "starting_structure": "a calculated one from the Alexandria database"}, "values": {"filled_shells": {"V 3d": {"electrons_per_atom": 3.8, "centre_eV": -2.78, "lower_mark_eV": -5.0, "upper_mark_eV": -0.4}, "Co 3d": {"electrons_per_atom": 7.6, "centre_eV": -2.94, "lower_mark_eV": -5.0, "upper_mark_eV": -0.6}, "Ru 4d": {"electrons_per_atom": 7.3, "centre_eV": -3.43, "lower_mark_eV": -5.2, "upper_mark_eV": -1.4}}, "states_at_the_fermi_level_per_eV_per_atom": 0.75, "mean_states_per_eV_per_atom_in_ranges_from_the_fermi_level": {"−1.5 to 0 eV": 0.68, "−0.3 to 0 eV": 0.72, "0 to 0.3 eV": 0.88, "0 to 1.5 eV": 1.6}, "shares_at_the_fermi_level_percent": {"V 3d": 52, "Ru 4d": 32, "Co 3d": 10, "the rest": 6}, "states_at_the_fermi_level_per_eV_per_atom_of_its_element": {"V 3d": 0.98, "Co 3d": 0.73, "Ru 4d": 0.47}}, "ground_state": {"method": "r²SCAN", "program": "our DFT code", "energy_above_hull_meV_per_atom": 30, "magnetic_order": "ferrimagnetic", "kind_of_order_is_decided_in_this_method": false}, "notes_on_the_results": {"notes": ["Within 1.5 eV of the Fermi level the density of states, per eV and atom and averaged over about 0.1 eV, is highest (2.09) at +0.75 eV. Within 1.5 eV of the Fermi level it is lowest (0.43) at −0.95 eV.", "The remaining notes are on the crystal's structure and ground state.", "The magnetic order is undecided, since the lowest states are too close to rank with confidence.", "The ground state leaves out spin–orbit coupling, which is strong on Ru, and can change or remove the moments, and with them the order and any gap."]}, "run_times": {"this_property": ["Our DFT code, r²SCAN single point with density of states (10 atoms, 432 k-points, 2,420-point k-mesh for the density of states, spin-polarised): 54 s on 16 vCPUs (Intel Xeon)."]}}